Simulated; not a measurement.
{"formula": "Pd8GaTe2", "space_group": "Immm", "property": "Bader charges", "method": {"name": "r²SCAN, with Bader's analysis of the density", "program": "our DFT code", "known_error": "In our tests on over 100 crystals, our DFT code's and VASP's mean charges of an element differed by 0.01 e in the median, and by about 0.3 e at most, in perchlorates, where our DFT code's match a calculation with all the electrons."}, "notes": ["Sites are numbered by element in the order of the structure's list, and are given only where an element's atoms differ by 0.05 e or more.", "A Bader charge is not an oxidation state: in a salt it's usually smaller, and in an alloy it also counts how the atoms share the space.", "Our own script averages the atoms' charges, and gives any maximum of the density on a bond between two like atoms of a non-metal or metalloid to those atoms.", "Electrons between the atoms, as in an electride, count as an atom's unless the density has a maximum there.", "The values leave out spin–orbit coupling."], "values": {"mean_charges_e": {"Pd": -0.16, "Ga": 0.71, "Te": 0.3}, "charges_of_unlike_sites_e": {"Pd1": -0.12, "Pd2": -0.23, "Pd3": -0.15}, "mean_basin_volumes_Å3": {"Pd": 16.8, "Ga": 12.0, "Te": 19.6}}, "structure": {"cell": {"a": 4, "b": 7.634, "c": 12.135}, "sites": [["Pd", "4g", 0, 0.3013, 0], ["Pd", "4i", 0, 0, 0.1268], ["Pd", "8l", 0, 0.244, 0.3349], ["Ga", "2b", 0, 0.5, 0.5], ["Te", "4j", 0.5, 0, 0.3221]], "relaxed_in": "r²SCAN", "starting_structure": "a calculated one from the Alexandria database"}, "ground_state": {"method": "r²SCAN", "program": "our DFT code", "energy_above_hull_meV_per_atom": 49, "magnetic_order": "none"}, "notes_on_the_results": {"notes": ["The remaining notes are on the crystal's structure and ground state.", "Another structure of this formula, one from Alexandria in space group C2/m, lies 28 meV per atom below the crystal."]}, "run_times": {"this_property": ["Our DFT code, r²SCAN single point with Bader charges (11 atoms, 540 k-points): 15 s on 16 vCPUs (Intel Xeon)."]}}